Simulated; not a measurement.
{"formula": "K3MgIr2O9", "space_group": "P6_3/mmc", "property": "relaxed structure and formation energy", "method": {"name": "r²SCAN", "program": "Our DFT code, and our DFT code for spin–orbit coupling, in r²SCAN's locally collinear form", "known_error": "On oxides and halides in our tests, it missed measured formation enthalpies by 0.07 eV per atom and volumes by 1% on average. Its competing phases and elements may have used any of our builds. Put on one zero, their energies agreed within 0.13 meV per atom in nine of ten, but about one magnetic run in fifty ended in another state."}, "notes": ["A learned potential took the relaxation's first steps, and DFT finished it. No distortion of lower symmetry was looked for, except any that an order of spins or orbitals brings, so the crystal may be unstable against one.", "The hull is built from a list of measured and predicted phases of these elements, in the same method. Most of those were relaxed by a learned potential and then loosely by DFT, which in a few left the potential's cell as it was.", "In our tests the cohesive energies of 22 transition metals missed by 0.4 eV per atom on average, and a compound carries its elements' errors in proportion.", "A label such as K1 counts that element's sites, in the structure's order.", "The formation energy is relative to bcc K, hcp Mg, fcc Ir and O₂ molecules.", "Our list of phases has no other structure of this formula, so none was compared.", "Without a U, r²SCAN can turn an insulating oxide or halide with moments into a metal.", "The magnetic orders were compared without spin–orbit coupling, which is strong on Ir, and can change which is lowest.", "r²SCAN can give a metal moments that are too large, or that the real one lacks, and can choose the wrong order."], "caution": "Some of these results are doubtful; see the notes after them.", "values": {"formation_energy_eV_per_atom": -1.431, "energy_above_hull_meV_per_atom": 0, "cohesive_energy_eV_per_atom": 4.37, "band_gap_eV": 0.0, "states_at_fermi_level_per_eV_per_atom": 0.19, "unenhanced_sommerfeld_coefficient_mJ_per_K2_per_mol_of_atoms": 0.45, "density_g_per_cm3": 5.59, "volume_Å3_per_atom": 13.27, "magnetic_order": "antiferromagnetic", "kind_of_order_is_decided_in_this_method": false, "net_moment_μB_per_formula_unit": 0.0, "formation_energy_with_spin_orbit_eV_per_atom": -1.442, "band_gap_with_spin_orbit_eV": 0.0, "states_at_fermi_level_with_spin_orbit_per_eV_per_atom": 0.18, "dimensions_of_bonding": 3, "is_polar": false, "nearest_neighbours_Å": {"Ir–O": 1.84, "Mg–O": 2.07, "K–O": 2.82}, "neighbours": {"K1": "12 O (6 at 2.89 and 6 at 2.91 Å) [KO₁₂ anticuboctahedron]", "K2": "12 O (3 at 2.82, 6 at 2.89 and 3 at 2.98 Å) [KO₁₂ cuboctahedron]", "Mg": "6 O at 2.07 Å [MgO₆ octahedron, angles 87 to 93°]", "Ir": "6 O (3 at 1.84 and 3 at 2.00 Å) [IrO₆ octahedron, angles 76 to 97°]", "O1": "2 Ir at 2.00 Å (90° apart) and 4 K (2 at 2.82 and 2 at 2.89 Å)", "O2": "1 Ir at 1.84 Å, 1 Mg at 2.07 Å and 4 K (2 at 2.89, 1 at 2.91 and 1 at 2.98 Å)"}, "shortest_distances_of_other_pairs_Å": {"Ir–Ir": 2.82, "K–Ir": 3.39, "K–Mg": 3.46, "Mg–Ir": 3.91, "K–K": 3.92}, "lowest_mixture_of_other_formulas": [{"formula": "KIrO3", "space_group": "Pn-3", "share_of_atoms": 0.5, "formation_energy_eV_per_atom": -1.227, "structure_is_from": "the Materials Project"}, {"formula": "K3IrO5", "space_group": "C2/m", "share_of_atoms": 0.3, "formation_energy_eV_per_atom": -1.322, "structure_is_from": "our own calculations"}, {"formula": "MgO", "space_group": "Fm-3m", "share_of_atoms": 0.133, "formation_energy_eV_per_atom": -2.973, "structure_is_from": "the Materials Project"}, {"formula": "O2", "space_group": "C2/m", "share_of_atoms": 0.067, "formation_energy_eV_per_atom": -0.028, "structure_is_from": "the Materials Project"}], "energy_above_that_mixture_meV_per_atom": -22}, "structure": {"cell": {"a": 5.762, "c": 13.845}, "sites": [["K", "2b", 0, 0, 0.25], ["K", "4f", "1/3", "2/3", 0.1004], ["Mg", "2a", 0, 0, 0], ["Ir", "4f", "1/3", "2/3", 0.6483], ["O", "6h", 0.5251, 0.0502, 0.25], ["O", "12k", 0.1736, 0.3472, 0.5812]], "relaxed_in": "r²SCAN", "before_relaxation": {"source": "a guess, made by putting other elements into another crystal's structure, and relaxing or resizing it with learned potentials", "space_group": "P6_3/mmc", "cell": {"a": 5.715, "c": 13.942}, "sites": [["K", "2b", 0, 0, 0.25], ["K", "4f", "1/3", "2/3", 0.0977], ["Mg", "2a", 0, 0, 0], ["Ir", "4f", "1/3", "2/3", 0.6487], ["O", "6h", 0.526, 0.052, 0.25], ["O", "12k", 0.1722, 0.3444, 0.5811]]}}, "notes_on_the_results": {"notes": ["The values with spin–orbit coupling rest on a further run, with no atom moved and the spins started along c. All the others leave it out. In our tests on six compounds, our DFT code and VASP differed by 0.01 eV per atom on average in the coupling's effect on the formation energy. The states vary steeply with energy near the Fermi level, so their average can be far from the density at that level itself.", "The states at the Fermi level are averaged over about 0.1 eV. Its bands overlap so little that this average may be what gives it most of them, so they and the Sommerfeld coefficient are only rough.", "Through its 6 O, Mg shares corners with 6 Ir. Through its 6 O, Ir shares a face with 1 Ir, and corners with 3 Mg. That count leaves out K.", "The relaxed crystal is itself among the listed phases, one built by analogy with a form of Ba₃MgIr₂O₉.", "The magnetic order is undecided, since the states that were compared may fill their orbitals differently.", "In its magnetic order, a distortion strains the crystal by up to 0.5% and shifts atoms by up to 0.07 Å, which is averaged out in the structure that is given. Before that averaging, Ir has 6 O at 1.84 to 2.00 Å.", "Any gap is under 0.05 eV, as the valence and conduction bands touch or nearly do. They are at most 0.02 eV apart.", "With spin–orbit coupling any gap is at most 0.05 eV.", "With spin–orbit coupling, Ir's spin density can point many ways within each atom, and r²SCAN has no unique form for that. The run with it takes the locally collinear form, which follows the spin's direction at each point. The gap and Ir's spin can depend strongly on that choice, and on the code. The projected form, which is our DFT code's default and takes only the spin along one axis, tends to give narrower gaps, and the multicollinear form wider ones. None is known to be the most accurate. We haven't tested this form's energies or densities of states against another code."]}, "run_times": {"relaxation_and_ground_state": ["The learned potential PET-MAD, first guess at the structure, which DFT may not use (30 atoms): 10 s on 4 vCPUs (Intel Xeon).", "Our DFT code, r²SCAN single point, 2 runs (30 atoms): 19 s (108 k-points, light settings) and 29 s (32 k-points, spin-polarised) on 4 vCPUs (Intel Xeon).", "Our DFT code, r²SCAN single point, 22 runs (spin-polarised): from 11 s (30 atoms, 75 k-points, light settings) to 3.2 min (60 atoms, 120 k-points) on 16 vCPUs, summing to 17 min.", "Our DFT code, r²SCAN relaxation, 9 runs (spin-polarised): from 37 s (30 atoms, 147 k-points, 7 steps) to 3.4 min (60 atoms, 48 k-points, 5 steps) on 16 vCPUs (Intel Xeon), summing to 16 min.", "Our DFT code, r²SCAN single point with band energies, 3 runs (60 atoms, 120 k-points, spin-polarised): from 1.8 min (bands at 10 k-points) to 3.3 min (bands at 91 k-points) on 16 vCPUs (Intel Xeon), summing to 7.0 min.", "Our DFT code, r²SCAN single point with band energies (60 atoms, 45 k-points, bands at 14 k-points, with the density of states on a finer mesh, spin-polarised): 9.1 min on 16 vCPUs (Intel Xeon).", "Our DFT code, r²SCAN+SOC single point with band energies (60 atoms, 45 k-points, bands at 14 k-points, with a search for the band edges over many further k-points, with the density of states on a finer mesh): 76 min on 16 vCPUs (Intel Xeon).", "Together these used 33 vCPU-hours."]}}